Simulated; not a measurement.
{"formula": "Na2PbNiCl6", "space_group": "R3", "property": "refractive index and optical absorption", "method": {"name": "r²SCAN+U+rVV10 by independent particles, moved to HSE06's gap, without excitons, local fields, phonons or spin–orbit coupling", "program": "dft", "known_error": "We have no test on magnets, and in our tests on 54 other crystals with direct gaps over 1.2 eV, it missed the refractive index measured below the gap by 3% on average."}, "notes": ["In a magnet one shift for all transitions is crude, and those within an ion's own shell, which colour many such crystals, are missing. If p, d or f levels of Pb form a band edge, spin–orbit coupling mixes them, which can brighten a weak or forbidden transition, though not one that parity forbids, and can shrink the spread between polarisations.", "Spin–orbit coupling, which is left out, narrows the band gap by an estimated 0.10 eV, and may move the onsets by as much.", "The onsets share the error of HSE06's gap. In our tests on 44 magnetic insulators of 3d metals, HSE06 missed the measured gap, mostly an edge of absorption, by 0.7 eV on average, and was usually too wide.", "The remaining notes are on the crystal's structure and ground state.", "In our tests on five chlorides and bromides, the gap in r²SCAN with a U was up to 1.5 eV too narrow.", "With spin–orbit coupling a gap in r²SCAN+U+rVV10 is usually too narrow, so it needn't be nearer the real one than the gap without.", "r²SCAN+U+rVV10 can choose the wrong magnetic order, or give one to a crystal that really has none."], "caution": "Some of these results are doubtful; see the notes after them.", "structure": {"cell": {"a": 6.787, "c": 18.202}, "sites": [["Na", "3a", 0, 0, 0], ["Na", "3a", 0, 0, 0.4885], ["Pb", "3a", 0, 0, 0.1959], ["Ni", "3a", 0, 0, 0.6875], ["Cl", "9b", 0.0227, 0.3774, 0.4259], ["Cl", "9b", 0.0484, 0.665, 0.2712]], "relaxed_in": "r²SCAN+U+rVV10 (U = 2.4 eV on Ni)", "starting_structure": "a calculated one from the Alexandria database"}, "values": {"refractive_index_at_long_wavelengths": 1.86, "electronic_permittivity": 3.44, "refractive_index_at_589_nm": 1.9, "refractive_index_at_589_nm_by_polarisation": {"across c": 1.91, "along c": 1.9}, "birefringence_at_long_wavelengths": 0.003, "birefringence_at_589_nm": 0.001, "abbe_number": 23, "onset_of_direct_absorption_at_1_per_μm_eV": 3.82, "onset_above_band_gap_eV": 0.04, "onset_of_direct_absorption_at_10_per_μm_eV": 3.93, "direct_absorption_at_589_nm_per_μm": 0, "efficiency_of_an_ideal_solar_cell_0.5_μm_thick_by_direct_absorption_percent": 0.2}, "ground_state": {"method": "r²SCAN+U+rVV10", "program": "dft", "energy_above_hull_meV_per_atom": 68, "magnetic_order": "antiferromagnetic"}, "notes_on_the_results": {"notes": ["Every transition is moved up by 0.87 eV, which makes the least direct gap 3.79 eV, as in HSE06. That is also its band gap, to within 0.02 eV.", "The transition across r²SCAN+U+rVV10's least direct gap is weak: its Kane energy 2|p|²/m is 0.25 eV, as a mean over polarisations (0.38 across c and 0.00 along c). The first transition at that point whose mean Kane energy is 1 eV or more lies 1.82 eV higher.", "Some polarisation reaches 1 per μm at 3.79 eV, and at 3.89 eV all of them do, a spread of 0.11 eV. By axis, it is first reached at 3.80 eV across c and 3.89 eV along c.", "Up to 11 eV, the mean ε₂, smoothed by 0.1 eV, has peaks of 1.2 at 4.0 eV, 1.0 at 4.9 eV and 5.4 at 6.6 eV.", "The order of its spins splits polarisations that the given structure makes alike, so the spread of the onsets is unsure, and the birefringence may owe something to that order."]}, "run_times": {"this_property": ["HSE06 single point with band energies (20 atoms, 18 k-points, bands at 8 k-points, spin-polarised): 3.0 min on 16 vCPUs (Intel Xeon).", "r²SCAN+U+rVV10 single point with independent-particle optics (20 atoms, 100 k-points, 191 bands, k·p interpolation between the k-points, spin-polarised): 4.3 min on 16 vCPUs (Intel Xeon).", "r²SCAN+U+rVV10 single point with independent-particle optics (20 atoms, 100 k-points, 1 k-point for the optics, 50 empty bands, spin-polarised): 2.7 min on 16 vCPUs (Intel Xeon).", "Together these used 2.6 vCPU-hours."]}}